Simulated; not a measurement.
{"formula": "Y2Au3Al4Ge", "space_group": "P-4m2", "property": "orbital make-up of the electronic states", "method": {"name": "r²SCAN, with Löwdin's projections of the states", "program": "our DFT code", "known_error": "In our tests on 61 crystals, our DFT code and VASP agreed within 0.05 eV on a centre and 1 point on a share nine times in ten, but another choice of orbitals often changes a share by 10 to 60% of itself, and typically moves a centre by 0.1 eV, or by 0.3 for an early metal's d and 0.7 for a metal's p."}, "notes": ["Our DFT code projects the states on free atoms' orbitals, made orthogonal by Löwdin's method, and our own script averages over energy, so counts and shares are approximate.", "A shell's centre is the mean energy of the middle 80% of its filled states, over all its element's atoms, and its marks are the means around their 10% and 90% points. Its count includes its share of the bonds, so a formally empty shell has one too.", "Energies are from the Fermi level, and states are counted down to −12 eV, or −17 for Y 4d, Al 3p, Ge 4s and Ge 4p. A shell may have gaps between its marks, so its centre is a mean and needn't be a level. Weight in a distant band can pull a mark far out, and the centre too.", "Densities of states are of both spins, and are converged to about 5%, except beside narrow peaks and in dips. Those at the Fermi level are averaged over about 0.1 eV, so beside a steep edge they take in its tail.", "The rest of the states lies in shells that aren't named, such as most elements' outer s, or in no orbital, as between the atoms. Most metals' empty p shells aren't projected on, so their neighbours' counts and shares take in part of that weight.", "The d shell of Y is wide enough to take in part of the neighbours' states, so its weight in the filled states and at the Fermi level can be too high.", "These states are calculated without spin–orbit coupling, which would split Au 5d."], "structure": {"cell": {"a": 4.282, "c": 10.569}, "sites": [["Y", "2g", 0, 0.5, 0.2492], ["Au", "1a", 0, 0, 0], ["Au", "2g", 0, 0.5, 0.6342], ["Al", "1c", 0.5, 0.5, 0.5], ["Al", "1d", 0, 0, 0.5], ["Al", "2g", 0, 0.5, 0.8636], ["Ge", "1b", 0.5, 0.5, 0]], "relaxed_in": "r²SCAN", "starting_structure": "a calculated one from the Alexandria database"}, "values": {"filled_shells": {"Y 4d": {"electrons_per_atom": 2.1, "centre_eV": -2.38, "lower_mark_eV": -6.9, "upper_mark_eV": -0.4}, "Au 5d": {"electrons_per_atom": 9.5, "centre_eV": -5.85, "lower_mark_eV": -6.8, "upper_mark_eV": -4.5}, "Al 3p": {"electrons_per_atom": 2.4, "centre_eV": -3.69, "lower_mark_eV": -8.1, "upper_mark_eV": -0.7}, "Ge 4s": {"electrons_per_atom": 1.3, "centre_eV": -9.0, "lower_mark_eV": -11.3, "upper_mark_eV": -2.7}, "Ge 4p": {"electrons_per_atom": 3.0, "centre_eV": -4.04, "lower_mark_eV": -7.7, "upper_mark_eV": -1.1}}, "states_at_the_fermi_level_per_eV_per_atom": 0.34, "mean_states_per_eV_per_atom_in_ranges_from_the_fermi_level": {"−1.5 to 0 eV": 0.43, "−0.3 to 0 eV": 0.3, "0 to 0.3 eV": 0.32, "0 to 1.5 eV": 0.3}, "shares_at_the_fermi_level_percent": {"Y 4d": 37, "Al 3p": 29, "Au 5d": 6, "Ge 4p": 6, "Ge 4s": 2, "the rest": 18}, "states_at_the_fermi_level_per_eV_per_atom_of_its_element": {"Y 4d": 0.64, "Au 5d": 0.072, "Al 3p": 0.25, "Ge 4s": 0.083, "Ge 4p": 0.2}}, "ground_state": {"method": "r²SCAN", "program": "our DFT code", "energy_above_hull_meV_per_atom": 34, "magnetic_order": "none"}, "notes_on_the_results": {"notes": ["Within 1.5 eV of the Fermi level the density of states, per eV and atom and averaged over about 0.1 eV, is highest (0.51) at −0.90 eV. Within 1.5 eV of the Fermi level it is lowest (0.16) at +1.00 eV."]}, "run_times": {"this_property": ["Our DFT code, r²SCAN single point with density of states (10 atoms, 256 k-points, 1,575-point k-mesh for the density of states): 25 s on 16 vCPUs (AMD EPYC)."]}}